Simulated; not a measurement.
{"formula": "InAs", "space_group": "P4_2/mnm", "property": "spin–orbit splittings at the band edges", "method": {"name": "r²SCAN with spin–orbit coupling", "program": "dft", "known_error": "In our tests on 11 semiconductors with no atom heavier than tellurium, r²SCAN's split-off energies were typically 5% under the measured ones (in Carrier and Wei, arXiv:cond-mat/0403409), while its gaps are usually too narrow, and its spin splittings have had only one test against measurement (Sakano et al., arXiv:1205.3005)."}, "notes": ["The bands, and so the gap, were made self-consistent with spin–orbit coupling, with no atom moved.", "The crystal has an inversion, which with time reversal keeps every level twofold, so no band's spins are split."], "caution": "Some of these results are doubtful; see the notes after them.", "values": {"r²SCAN_gap_without_the_coupling_eV": 0.28, "r²SCAN_gap_with_the_coupling_eV": 0.19, "valence_top_at": "Γ", "conduction_bottom_at": "Γ", "valence_spin_splitting_meV": 0, "valence_spin_splitting_coefficient_α_eV_Å": 0, "conduction_spin_splitting_meV": 0, "conduction_spin_splitting_coefficient_α_eV_Å": 0}, "measured": ["Measured on InAs (phase not stated): band gap 0.36 eV (typical value).", "Measured on InAs (phase not stated): band gap 0.36 eV (direct, approximate value).", "Measured on InAs (phase not stated): band gap 0.36 eV (300 K, thermal band gap)."], "structure": {"cell": {"a": 7.416, "c": 4.312}, "sites": [["In", "4f", 0.1775, 0.1775, 0], ["As", "4g", 0.1816, 0.8184, 0]], "relaxed_in": "r²SCAN+rVV10", "starting_structure": "a calculated one from the Alexandria database"}, "ground_state": {"method": "r²SCAN+rVV10", "program": "dft", "energy_above_hull_meV_per_atom": 78, "magnetic_order": "none"}, "notes_on_the_results": {"notes": ["In so narrow a gap the coupling may have inverted the bands, which this calculation doesn't check.", "Without the coupling, neither edge is a threefold level that lies clear of the other bands, so no split-off energy is given.", "The remaining notes are on the crystal's structure and ground state.", "The crystal lies 78 meV per atom above another structure of this formula, a measured one (COD 1537448) in space group F-43m.", "In r²SCAN+rVV10, a gap as narrow as this crystal's is often half the real one, or less."]}, "run_times": {"this_property": ["r²SCAN single point, 2 runs (8 atoms): 7 s (54 k-points) and 9 s (160 k-points) on 4 vCPUs (AMD EPYC).", "r²SCAN single point with band energies, 3 runs (8 atoms, 90 k-points): from 7 s (bands at 3 k-points) to 17 s (bands at 78 k-points) on 4 vCPUs (AMD EPYC), summing to 33 s.", "r²SCAN+SOC single point with band energies (8 atoms, 72 k-points, with a search for the band edges over many further k-points): 10 s on 16 vCPUs (AMD EPYC).", "Together these used 5.9 vCPU-minutes."]}}